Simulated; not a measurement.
{"material": "amorphous Hf₀.₈Zr₀.₂O₁.₂₂N₀.₅₂ on GaN", "family": "amorphous insulators on GaN and silicon carbide", "design": {"channel": "GaN", "host": "Hf", "guest": "Zr", "share": 0.2, "nitrogen": 0.3}, "what": "one cell of amorphous Hf₀.₈Zr₀.₂O₁.₂₂N₀.₅₂", "formula": "Hf28Zr7N18O43", "method": "Quenched from the melt with the learned potential PET-MAD, which also gave the vibrations, and relaxed with its cell in r²SCAN (our DFT code). The gap with vibrations is from one snapshot, so its difference from the gap at rest is noisy. A gap is at Γ. It passes over one filled level for every 20 anions, and up to as many empty ones that are spread over fewer than ten atoms. The optical permittivity is from r²SCAN in VASP.", "check_against_measurements": {"summary": "Barriers for holes were compared with 18 photoemission values from three groups, mostly of simple oxides on GaN. A change of insulator within one group's values was 0.63 eV off, against 1.03 eV for predicting no change, but among the metal oxides alone it was hardly better than predicting no change. Barriers for electrons failed the same check (1.6 eV off, no better than no change), and oxynitrides, the interface's own dipole and the other properties are unchecked.", "properties": {"barrier for holes": {"bar": "missed, with an error in a change of 0.63 eV, where 0.5 was allowed and predicting no change gives 1.03", "least_change_taken_as_resolved": "0.65 eV"}}, "failed": {"barrier for electrons": "an error in a change of 1.63 eV, against a bar of 0.50 and 1.60 for predicting no change"}}, "known_limit": "Against 12 measured cases on GaN and SiC, ten of this method's conduction edges were within about 0.8 eV, as often high as low. MgO's was about 3 eV too low, and that of an oxide of Al and Ti 1.5 eV too high. So a change in the barrier for electrons between insulators was no better than predicting none.", "caveats": ["By our own rule, a cell is partly crystallised if its cations' strongest Bragg peak is over half a perfect crystal's. Glassy ones have 0.15 to 0.4 of it, and some lie between.", "The hybrid's gaps of these glasses can miss those of real films by about 2 eV either way. Silica's is 9.9 eV against a measured 8.9 (Afanas'ev and Stesmans, 2000), and MgO's barriers on GaN are 2.3 eV for holes and 0.1 for electrons, against a measured 1.2 and 2.8 (Supardan and colleagues, 2019)."], "quench_ps": 13.8, "partly_crystallised": false, "density_g_cm3": 8.835, "optical_permittivity_zz": 5.304, "gap_ev": {"r2scan": 3.361, "hse06": 4.219, "dielectric_dependent_pbe0": 4.465, "dielectric_dependent_pbe0_with_vibrations": 4.223}, "cations": {"Hf": {"anions_around": 6.286, "median_bond_angstrom": 2.139}, "Zr": {"anions_around": 6.286, "median_bond_angstrom": 2.183}}, "largest_force_left_ev_angstrom": 0.032, "structure_from_learned_potential": {"lattice_angstrom": [[10.763, 0.0, 0.0], [0.0, 10.763, 0.0], [0.0, 0.0, 10.763]], "sites_fractional": [["O", 0.144, 0.6726, 0.0599], ["N", 0.4064, 0.4533, 0.0007], ["Hf", 0.5202, 0.4301, 0.1647], ["Hf", 0.8238, 0.4327, 0.1023], ["O", 0.9329, 0.1123, 0.8545], ["Zr", 0.067, 0.7038, 0.4806], ["O", 0.1965, 0.0579, 0.5837], ["O", 0.2677, 0.6002, 0.7779], ["Hf", 0.452, 0.8663, 0.942], ["Hf", 0.4898, 0.9774, 0.6687], ["O", 0.6626, 0.0397, 0.6062], ["Zr", 0.9163, 0.1228, 0.0392], ["O", 0.2946, 0.8997, 0.053], ["Hf", 0.0338, 0.2796, 0.8309], ["O", 0.1749, 0.1042, 0.813], ["O", 0.7935, 0.8494, 0.6895], ["Hf", 0.0107, 0.1504, 0.5079], ["O", 0.5875, 0.9548, 0.8263], ["N", 0.3399, 0.8858, 0.7775], ["O", 0.0, 0.6232, 0.6539], ["Hf", 0.2658, 0.9389, 0.4325], ["N", 0.5629, 0.9366, 0.1028], ["Zr", 0.7823, 0.9418, 0.4977], ["Hf", 0.542, 0.9865, 0.2894], ["Hf", 0.2382, 0.0712, 0.9978], ["N", 0.1849, 0.8107, 0.5792], ["Hf", 0.3185, 0.4769, 0.3912], ["O", 0.8686, 0.3219, 0.9583], ["N", 0.9434, 0.295, 0.1957], ["O", 0.2943, 0.1541, 0.1485], ["O", 0.4063, 0.0709, 0.4049], ["N", 0.8813, 0.8112, 0.1804], ["Hf", 0.0065, 0.4412, 0.3236], ["Hf", 0.3496, 0.7155, 0.6522], ["Hf", 0.7972, 0.6875, 0.3185], ["Zr", 0.9112, 0.4532, 0.6026], ["O", 0.9212, 0.0383, 0.6251], ["Hf", 0.5266, 0.582, 0.9042], ["N", 0.6581, 0.1926, 0.845], ["O", 0.699, 0.3903, 0.2318], ["Zr", 0.6175, 0.1005, 0.0098], ["Hf", 0.4936, 0.2358, 0.4665], ["Hf", 0.7749, 0.0383, 0.7735], ["Hf", 0.8695, 0.7031, 0.7638], ["O", 0.6587, 0.6249, 0.4521], ["N", 0.8779, 0.312, 0.7164], ["O", 0.1817, 0.3765, 0.2762], ["N", 0.1536, 0.8065, 0.3183], ["O", 0.7848, 0.9755, 0.9659], ["O", 0.3263, 0.3228, 0.5158], ["N", 0.441, 0.8481, 0.5347], ["N", 0.392, 0.6001, 0.257], ["O", 0.2856, 0.3192, 0.8209], ["N", 0.6594, 0.8602, 0.3643], ["Hf", 0.4548, 0.2946, 0.8964], ["Hf", 0.7167, 0.8114, 0.0744], ["O", 0.4172, 0.1022, 0.9332], ["N", 0.8745, 0.063, 0.3803], ["Hf", 0.7369, 0.3642, 0.8227], ["O", 0.6647, 0.6623, 0.1875], ["N", 0.0494, 0.9869, 0.0952], ["N", 0.765, 0.5446, 0.7055], ["O", 0.4439, 0.1569, 0.647], ["O", 0.0733, 0.4503, 0.8955], ["O", 0.6737, 0.4803, 0.9872], ["O", 0.7545, 0.1413, 0.1393], ["O", 0.6216, 0.1527, 0.3502], ["O", 0.9153, 0.5572, 0.2001], ["O", 0.4491, 0.3523, 0.315], ["O", 0.9136, 0.8112, 0.4343], ["O", 0.516, 0.6603, 0.7334], ["O", 0.6099, 0.7442, 0.9398], ["O", 0.094, 0.2882, 0.6387], ["O", 0.3867, 0.6926, 0.9913], ["O", 0.1427, 0.5387, 0.4348], ["Hf", 0.5016, 0.7182, 0.3938], ["Hf", 0.1367, 0.2095, 0.2151], ["O", 0.6129, 0.3588, 0.5376], ["O", 0.5445, 0.4219, 0.782], ["N", 0.9213, 0.3181, 0.4453], ["Hf", 0.0087, 0.8006, 0.0253], ["O", 0.397, 0.8571, 0.2913], ["Hf", 0.2871, 0.7452, 0.1757], ["Hf", 0.5923, 0.5295, 0.6049], ["Zr", 0.2306, 0.5342, 0.936], ["Hf", 0.7961, 0.226, 0.3131], ["N", 0.4153, 0.5868, 0.5174], ["O", 0.857, 0.7101, 0.952], ["N", 0.1247, 0.0799, 0.3583], ["O", 0.0976, 0.2126, 0.0162], ["Hf", 0.1594, 0.929, 0.7304], ["O", 0.5381, 0.2649, 0.0725], ["O", 0.9066, 0.5712, 0.4319], ["Zr", 0.0024, 0.9342, 0.2835], ["Hf", 0.2662, 0.2218, 0.6633], ["O", 0.0356, 0.8307, 0.8364]]}, "structure_after_r2scan": {"lattice_angstrom": [[10.731, 0.21, -0.042], [0.21, 10.571, -0.084], [-0.042, -0.084, 10.902]], "sites_fractional": [["O", 0.1461, 0.6723, 0.057], ["N", 0.4001, 0.4503, 0.0007], ["Hf", 0.5117, 0.4314, 0.164], ["Hf", 0.8097, 0.4499, 0.1024], ["O", 0.9314, 0.1089, 0.8617], ["Zr", 0.067, 0.704, 0.4814], ["O", 0.2017, 0.07, 0.5798], ["O", 0.3048, 0.6022, 0.7969], ["Hf", 0.4505, 0.8706, 0.9404], ["Hf", 0.4865, 0.9787, 0.6753], ["O", 0.6654, 0.0452, 0.614], ["Zr", 0.9135, 0.1317, 0.0431], ["O", 0.2907, 0.9026, 0.0493], ["Hf", 0.0298, 0.2762, 0.8312], ["O", 0.1689, 0.1166, 0.8064], ["O", 0.7972, 0.8483, 0.6852], ["Hf", 0.0128, 0.1486, 0.5087], ["O", 0.5908, 0.9542, 0.8281], ["N", 0.3401, 0.8935, 0.7771], ["O", 0.0017, 0.6252, 0.6526], ["Hf", 0.265, 0.9404, 0.433], ["N", 0.5646, 0.9322, 0.1033], ["Zr", 0.7777, 0.942, 0.5001], ["Hf", 0.5403, 0.9844, 0.2882], ["Hf", 0.2367, 0.0743, 0.99], ["N", 0.1824, 0.8154, 0.5804], ["Hf", 0.3184, 0.4757, 0.3895], ["O", 0.8683, 0.3365, 0.9578], ["N", 0.9389, 0.2907, 0.1972], ["O", 0.2943, 0.1475, 0.1443], ["O", 0.4065, 0.0717, 0.4051], ["N", 0.8828, 0.8135, 0.178], ["Hf", 0.0064, 0.4391, 0.3229], ["Hf", 0.3487, 0.7228, 0.6553], ["Hf", 0.7977, 0.6871, 0.3204], ["Zr", 0.9239, 0.4416, 0.6035], ["O", 0.9605, 0.0174, 0.6317], ["Hf", 0.511, 0.5841, 0.8945], ["N", 0.6581, 0.1929, 0.856], ["O", 0.6942, 0.3904, 0.2293], ["Zr", 0.6189, 0.096, 0.0171], ["Hf", 0.4942, 0.2339, 0.4681], ["Hf", 0.7718, 0.0391, 0.7815], ["Hf", 0.8683, 0.6967, 0.7626], ["O", 0.6576, 0.6191, 0.4478], ["N", 0.8723, 0.2934, 0.711], ["O", 0.1817, 0.3712, 0.2742], ["N", 0.1542, 0.8058, 0.3221], ["O", 0.7871, 0.9704, 0.9674], ["O", 0.3258, 0.3284, 0.5162], ["N", 0.4384, 0.8507, 0.537], ["N", 0.3963, 0.596, 0.2565], ["O", 0.2847, 0.3266, 0.8226], ["N", 0.6597, 0.8553, 0.3668], ["Hf", 0.4583, 0.292, 0.8947], ["Hf", 0.7208, 0.8019, 0.0664], ["O", 0.4157, 0.1004, 0.9314], ["N", 0.8735, 0.0658, 0.3955], ["Hf", 0.7369, 0.3641, 0.819], ["O", 0.6869, 0.6454, 0.1734], ["N", 0.0475, 0.9949, 0.1023], ["N", 0.7696, 0.5386, 0.7044], ["O", 0.4431, 0.1631, 0.6526], ["O", 0.0652, 0.4585, 0.8719], ["O", 0.6571, 0.4782, 0.9856], ["O", 0.7551, 0.1352, 0.1472], ["O", 0.6238, 0.145, 0.3537], ["O", 0.9193, 0.557, 0.2033], ["O", 0.4503, 0.3474, 0.3157], ["O", 0.9125, 0.8116, 0.4295], ["O", 0.5246, 0.6658, 0.7249], ["O", 0.6083, 0.7384, 0.9339], ["O", 0.0904, 0.3093, 0.6389], ["O", 0.396, 0.6978, 0.0078], ["O", 0.1411, 0.5331, 0.4369], ["Hf", 0.4965, 0.7157, 0.3988], ["Hf", 0.136, 0.2018, 0.2138], ["O", 0.6178, 0.3523, 0.5354], ["O", 0.5419, 0.4194, 0.7766], ["N", 0.9218, 0.3194, 0.4444], ["Hf", 0.0088, 0.8054, 0.0237], ["O", 0.3958, 0.8564, 0.2907], ["Hf", 0.292, 0.7446, 0.17], ["Hf", 0.5958, 0.5285, 0.6014], ["Zr", 0.2256, 0.5234, 0.9307], ["Hf", 0.7925, 0.2307, 0.3164], ["N", 0.4136, 0.5876, 0.5163], ["O", 0.8635, 0.7037, 0.9504], ["N", 0.1229, 0.0797, 0.3596], ["O", 0.0966, 0.2193, 0.0144], ["Hf", 0.1295, 0.9433, 0.719], ["O", 0.5326, 0.2593, 0.0758], ["O", 0.9066, 0.5711, 0.4352], ["Zr", 0.9985, 0.933, 0.2848], ["Hf", 0.2645, 0.2342, 0.6611], ["O", 0.0369, 0.8367, 0.8392]]}, "run_times": ["r²SCAN and HSE06 on the channel's crystal in our DFT code (4 atoms): 11 s on 16 vCPUs (Intel Xeon).", "melt, quench and vibrations of the glass with PET-MAD, 6 runs (96 atoms): 1,686 to 1,730 s each on 4 vCPUs (AMD EPYC).", "r²SCAN relaxation of the glass in our DFT code, 6 runs (96 atoms): 181 to 949 s each on 16 vCPUs (AMD EPYC, Intel Xeon).", "levels of the glass in our DFT code, once with HSE06 and twice with dielectric-dependent PBE0, 6 runs (96 atoms): 407 to 654 s each on 16 vCPUs (AMD EPYC, Intel Xeon).", "melt and quench of the insulator on the channel with PET-MAD, 10 runs (285 atoms): 857 to 1,638 s each on 16 vCPUs (AMD EPYC, Intel Xeon).", "r²SCAN relaxation of the stack in our DFT code, 10 runs (375 atoms): 457 to 1,540 s each on 16 vCPUs (Intel Xeon)."]}